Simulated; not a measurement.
{"formula": "FeIr5", "space_group": "Amm2", "property": "Bader charges", "method": {"name": "r²SCAN, with Bader's analysis of the density", "program": "our DFT code", "known_error": "In our tests on over 100 crystals, our DFT code's and VASP's mean charges of an element differed by 0.01 e in the median, and by about 0.3 e at most, in perchlorates, where our DFT code's match a calculation with all the electrons."}, "notes": ["Sites are numbered by element in the order of the structure's list, and are given only where an element's atoms differ by 0.05 e or more.", "A Bader charge is not an oxidation state: in a salt it's usually smaller, and in an alloy it also counts how the atoms share the space.", "Our own script averages the atoms' charges, and gives any maximum of the density on a bond between two like atoms of a non-metal or metalloid to those atoms.", "Electrons between the atoms, as in an electride, count as an atom's unless the density has a maximum there.", "The values leave out spin–orbit coupling.", "The remaining notes are on the crystal's structure and ground state.", "r²SCAN puts the magnetic metals Cr, Fe and Co too low in energy beside many of their compounds, so one that has been made can seem unstable, most of all where that element is among its competing phases.", "r²SCAN can give a metal moments that are too large, or that the real one lacks, and can choose the wrong order."], "caution": "The crystal's structure or ground state is in some doubt; see the notes after the results.", "structure": {"cell": {"a": 4.361, "b": 2.725, "c": 14.083}, "sites": [["Fe", "2a", 0, 0, 0], ["Ir", "2a", 0, 0, 0.3339], ["Ir", "2a", 0, 0, 0.6623], ["Ir", "2b", 0.5, 0, 0.1079], ["Ir", "2b", 0.5, 0, 0.4448], ["Ir", "2b", 0.5, 0, 0.7782]], "relaxed_in": "r²SCAN", "starting_structure": "a calculated one from the Alexandria database"}, "values": {"mean_charges_e": {"Fe": 0.8, "Ir": -0.16}, "charges_of_unlike_sites_e": {"Ir1": -0.14, "Ir2": -0.16, "Ir3": -0.15, "Ir4": -0.29, "Ir5": -0.05}, "mean_basin_volumes_Å3": {"Fe": 9.4, "Ir": 14.8}}, "ground_state": {"method": "r²SCAN", "program": "our DFT code", "energy_above_hull_meV_per_atom": 71, "magnetic_order": "ferromagnetic"}, "notes_on_the_results": {"notes": ["The remaining notes are on the crystal's structure and ground state.", "Another structure of this formula, one from Alexandria in space group Cmmm, lies 49 meV per atom below the crystal."]}, "run_times": {"this_property": ["Our DFT code, r²SCAN single point with Bader charges (6 atoms, 1,280 k-points, spin-polarised): 59 s on 16 vCPUs (AMD EPYC)."]}}